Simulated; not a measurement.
{"material": "amorphous Hf₀.₇Sr₀.₃O₁.₀₃N₀.₄₄ on GaN", "family": "amorphous insulators on GaN and silicon carbide", "design": {"channel": "GaN", "host": "Hf", "guest": "Sr", "share": 0.3, "nitrogen": 0.3}, "what": "one cell of amorphous Hf₀.₇Sr₀.₃O₁.₀₃N₀.₄₄", "formula": "Hf28Sr12N18O41", "method": "Quenched from the melt with the learned potential PET-MAD, which also gave the vibrations, and relaxed with its cell in r²SCAN (our DFT code). The gap with vibrations is from one snapshot, so its difference from the gap at rest is noisy. A gap is at Γ. It passes over one filled level for every 20 anions, and up to as many empty ones that are spread over fewer than ten atoms. The optical permittivity is from r²SCAN in VASP.", "check_against_measurements": {"summary": "Barriers for holes were compared with 18 photoemission values from three groups, mostly of simple oxides on GaN. A change of insulator within one group's values was 0.63 eV off, against 1.03 eV for predicting no change, but among the metal oxides alone it was hardly better than predicting no change. Barriers for electrons failed the same check (1.6 eV off, no better than no change), and oxynitrides, the interface's own dipole and the other properties are unchecked.", "properties": {"barrier for holes": {"bar": "missed, with an error in a change of 0.63 eV, where 0.5 was allowed and predicting no change gives 1.03", "least_change_taken_as_resolved": "0.65 eV"}}, "failed": {"barrier for electrons": "an error in a change of 1.63 eV, against a bar of 0.50 and 1.60 for predicting no change"}}, "known_limit": "Against 12 measured cases on GaN and SiC, ten of this method's conduction edges were within about 0.8 eV, as often high as low. MgO's was about 3 eV too low, and that of an oxide of Al and Ti 1.5 eV too high. So a change in the barrier for electrons between insulators was no better than predicting none.", "caveats": ["By our own rule, a cell is partly crystallised if its cations' strongest Bragg peak is over half a perfect crystal's. Glassy ones have 0.15 to 0.4 of it, and some lie between.", "The hybrid's gaps of these glasses can miss those of real films by about 2 eV either way. Silica's is 9.9 eV against a measured 8.9 (Afanas'ev and Stesmans, 2000), and MgO's barriers on GaN are 2.3 eV for holes and 0.1 for electrons, against a measured 1.2 and 2.8 (Supardan and colleagues, 2019)."], "quench_ps": 13.8, "partly_crystallised": false, "density_g_cm3": 6.889, "optical_permittivity_zz": 3.933, "gap_ev": {"r2scan": 2.806, "hse06": 3.556, "dielectric_dependent_pbe0": 4.316, "dielectric_dependent_pbe0_with_vibrations": 4.203}, "cations": {"Hf": {"anions_around": 5.5, "median_bond_angstrom": 2.111}, "Sr": {"anions_around": 5.583, "median_bond_angstrom": 2.54}}, "largest_force_left_ev_angstrom": 0.024, "structure_from_learned_potential": {"lattice_angstrom": [[11.846, 0.0, 0.0], [0.0, 11.846, 0.0], [0.0, 0.0, 11.846]], "sites_fractional": [["Hf", 0.0939, 0.8734, 0.0947], ["Hf", 0.5041, 0.782, 0.3909], ["Hf", 0.0314, 0.669, 0.4831], ["Sr", 0.9288, 0.9051, 0.6481], ["Hf", 0.5113, 0.5128, 0.2221], ["O", 0.3246, 0.7962, 0.4], ["O", 0.3319, 0.4761, 0.6666], ["Hf", 0.6929, 0.9263, 0.4671], ["O", 0.5948, 0.5237, 0.0783], ["O", 0.5713, 0.6552, 0.2924], ["O", 0.478, 0.9167, 0.8589], ["N", 0.5073, 0.0807, 0.6951], ["O", 0.1279, 0.4486, 0.0332], ["Hf", 0.2043, 0.8435, 0.5965], ["O", 0.0417, 0.6946, 0.0682], ["N", 0.5513, 0.703, 0.6996], ["O", 0.3486, 0.6301, 0.8331], ["O", 0.8114, 0.2524, 0.8432], ["Sr", 0.5318, 0.4325, 0.6067], ["N", 0.9661, 0.8497, 0.2166], ["Sr", 0.238, 0.1266, 0.0869], ["O", 0.1136, 0.3519, 0.7121], ["Hf", 0.7644, 0.4169, 0.8336], ["O", 0.831, 0.2605, 0.3494], ["Hf", 0.3435, 0.2937, 0.3714], ["N", 0.6679, 0.7486, 0.4763], ["Hf", 0.7197, 0.6158, 0.3868], ["Hf", 0.3496, 0.7924, 0.8826], ["O", 0.3592, 0.5792, 0.2414], ["O", 0.6418, 0.8833, 0.3049], ["O", 0.4404, 0.6344, 0.4904], ["O", 0.2435, 0.2573, 0.2444], ["O", 0.9126, 0.0398, 0.8012], ["Sr", 0.8695, 0.4044, 0.4916], ["N", 0.3511, 0.823, 0.6956], ["Hf", 0.1933, 0.4301, 0.5762], ["Hf", 0.4214, 0.0739, 0.8499], ["Sr", 0.1313, 0.4257, 0.2369], ["O", 0.6906, 0.4689, 0.2762], ["N", 0.061, 0.8453, 0.491], ["Hf", 0.9523, 0.5625, 0.7076], ["O", 0.9062, 0.7045, 0.6239], ["O", 0.2283, 0.8264, 0.9894], ["O", 0.051, 0.573, 0.8406], ["Hf", 0.3188, 0.9606, 0.3443], ["Hf", 0.3731, 0.6516, 0.6544], ["Hf", 0.0007, 0.5451, 0.0019], ["O", 0.2417, 0.262, 0.5241], ["Hf", 0.1528, 0.1236, 0.5333], ["N", 0.1865, 0.9481, 0.2325], ["N", 0.6761, 0.1033, 0.4895], ["Hf", 0.8622, 0.1326, 0.4435], ["O", 0.7086, 0.886, 0.6499], ["O", 0.752, 0.976, 0.1008], ["O", 0.4942, 0.2773, 0.485], ["N", 0.5084, 0.9247, 0.5034], ["O", 0.4365, 0.8865, 0.2484], ["Hf", 0.7102, 0.693, 0.6368], ["Hf", 0.9778, 0.2502, 0.7461], ["Sr", 0.2256, 0.4555, 0.8535], ["N", 0.2625, 0.4465, 0.4145], ["N", 0.0354, 0.1064, 0.4148], ["O", 0.0808, 0.1219, 0.679], ["N", 0.0353, 0.5111, 0.5617], ["O", 0.9363, 0.5154, 0.1725], ["Hf", 0.2803, 0.6163, 0.4011], ["Sr", 0.5586, 0.6044, 0.8929], ["Hf", 0.5067, 0.1068, 0.5225], ["Sr", 0.7282, 0.112, 0.7144], ["O", 0.4555, 0.7523, 0.0057], ["N", 0.8478, 0.9608, 0.3849], ["O", 0.0478, 0.2032, 0.8896], ["O", 0.7806, 0.5865, 0.7614], ["N", 0.8883, 0.6355, 0.3845], ["N", 0.053, 0.0028, 0.0065], ["O", 0.2587, 0.0718, 0.8613], ["O", 0.2545, 0.9906, 0.513], ["N", 0.2143, 0.6651, 0.5661], ["Hf", 0.516, 0.8827, 0.6774], ["Hf", 0.9749, 0.673, 0.2375], ["Hf", 0.7935, 0.8782, 0.2245], ["Sr", 0.8768, 0.1132, 0.993], ["N", 0.1208, 0.645, 0.3245], ["O", 0.1166, 0.8948, 0.7317], ["O", 0.395, 0.1137, 0.3755], ["O", 0.782, 0.6997, 0.1761], ["N", 0.8269, 0.4922, 0.977], ["O", 0.8804, 0.2027, 0.5975], ["Hf", 0.0882, 0.0342, 0.8415], ["Hf", 0.7625, 0.5378, 0.1287], ["O", 0.4689, 0.3588, 0.2681], ["Hf", 0.0305, 0.9409, 0.3546], ["Sr", 0.5475, 0.935, 0.0805], ["Sr", 0.3153, 0.748, 0.1566], ["Sr", 0.6342, 0.2557, 0.318], ["O", 0.707, 0.533, 0.535], ["O", 0.8862, 0.4043, 0.7098], ["O", 0.6042, 0.4208, 0.7987], ["O", 0.4566, 0.1077, 0.0057]]}, "structure_after_r2scan": {"lattice_angstrom": [[11.741, -0.052, 0.072], [-0.052, 12.006, -0.191], [0.072, -0.191, 11.9]], "sites_fractional": [["Hf", 0.0936, 0.8743, 0.0969], ["Hf", 0.5079, 0.7823, 0.3867], ["Hf", 0.0312, 0.6666, 0.4855], ["Sr", 0.9249, 0.9022, 0.6552], ["Hf", 0.507, 0.5063, 0.2162], ["O", 0.3293, 0.7877, 0.3801], ["O", 0.3293, 0.4823, 0.6632], ["Hf", 0.695, 0.9248, 0.4684], ["O", 0.5906, 0.5211, 0.0723], ["O", 0.5632, 0.648, 0.2899], ["O", 0.4786, 0.9228, 0.8572], ["N", 0.5064, 0.081, 0.6946], ["O", 0.129, 0.4523, 0.0233], ["Hf", 0.2011, 0.8454, 0.6018], ["O", 0.0483, 0.6944, 0.0703], ["N", 0.5498, 0.7087, 0.6991], ["O", 0.3493, 0.6356, 0.832], ["O", 0.8114, 0.2551, 0.8461], ["Sr", 0.5274, 0.4325, 0.6045], ["N", 0.968, 0.8441, 0.221], ["Sr", 0.2413, 0.1219, 0.0909], ["O", 0.116, 0.3515, 0.7119], ["Hf", 0.7601, 0.4148, 0.8316], ["O", 0.8345, 0.2583, 0.3569], ["Hf", 0.3422, 0.2919, 0.3719], ["N", 0.6679, 0.7466, 0.4724], ["Hf", 0.7186, 0.6122, 0.3816], ["Hf", 0.3534, 0.7957, 0.8838], ["O", 0.3494, 0.5654, 0.2272], ["O", 0.644, 0.8767, 0.3073], ["O", 0.4394, 0.638, 0.4904], ["O", 0.2454, 0.2603, 0.2418], ["O", 0.9079, 0.0331, 0.8102], ["Sr", 0.8682, 0.4063, 0.4956], ["N", 0.349, 0.8249, 0.6974], ["Hf", 0.1918, 0.4314, 0.574], ["Hf", 0.4223, 0.0774, 0.8515], ["Sr", 0.1521, 0.4359, 0.2228], ["O", 0.6904, 0.4671, 0.2668], ["N", 0.0564, 0.8421, 0.4965], ["Hf", 0.9455, 0.565, 0.7118], ["O", 0.9016, 0.704, 0.6296], ["O", 0.2354, 0.8308, 0.9969], ["O", 0.0508, 0.578, 0.8381], ["Hf", 0.3207, 0.9574, 0.3437], ["Hf", 0.3721, 0.6562, 0.6528], ["Hf", 0.0023, 0.5488, 0.9987], ["O", 0.2352, 0.2645, 0.5209], ["Hf", 0.1568, 0.1213, 0.5378], ["N", 0.1862, 0.9454, 0.2367], ["N", 0.678, 0.1012, 0.4912], ["Hf", 0.8633, 0.1322, 0.4477], ["O", 0.7068, 0.8866, 0.6466], ["O", 0.7559, 0.9768, 0.1082], ["O", 0.4962, 0.2739, 0.4849], ["N", 0.5065, 0.9246, 0.5024], ["O", 0.4405, 0.8951, 0.2421], ["Hf", 0.7078, 0.6916, 0.6315], ["Hf", 0.9809, 0.2529, 0.7482], ["Sr", 0.2305, 0.4609, 0.8501], ["N", 0.2676, 0.4468, 0.4161], ["N", 0.0381, 0.0998, 0.4239], ["O", 0.0812, 0.1202, 0.6829], ["N", 0.0336, 0.5139, 0.5682], ["O", 0.9348, 0.5173, 0.1639], ["Hf", 0.2817, 0.6169, 0.4006], ["Sr", 0.5626, 0.6067, 0.888], ["Hf", 0.507, 0.1053, 0.5235], ["Sr", 0.7289, 0.1126, 0.7194], ["O", 0.4635, 0.7584, 0.0008], ["N", 0.8487, 0.9611, 0.3847], ["O", 0.0439, 0.2029, 0.8911], ["O", 0.768, 0.5821, 0.7545], ["N", 0.8887, 0.6305, 0.3855], ["N", 0.055, 0.0049, 0.0128], ["O", 0.2586, 0.0743, 0.867], ["O", 0.2526, 0.9843, 0.5144], ["N", 0.2136, 0.6701, 0.5621], ["Hf", 0.5148, 0.8858, 0.6772], ["Hf", 0.9761, 0.6696, 0.2396], ["Hf", 0.7963, 0.877, 0.2253], ["Sr", 0.876, 0.115, 0.9974], ["N", 0.1204, 0.641, 0.3271], ["O", 0.113, 0.8961, 0.7376], ["O", 0.3865, 0.1131, 0.3799], ["O", 0.7806, 0.6975, 0.1805], ["N", 0.8257, 0.5007, 0.9681], ["O", 0.8811, 0.2005, 0.6032], ["Hf", 0.0849, 0.0362, 0.8462], ["Hf", 0.7604, 0.5393, 0.1228], ["O", 0.4706, 0.3566, 0.271], ["Hf", 0.0314, 0.9358, 0.3618], ["Sr", 0.5507, 0.9395, 0.0766], ["Sr", 0.3235, 0.745, 0.1564], ["Sr", 0.6362, 0.2595, 0.3225], ["O", 0.7021, 0.5325, 0.5276], ["O", 0.886, 0.4042, 0.7117], ["O", 0.5985, 0.4155, 0.7961], ["O", 0.4611, 0.112, 0.0062]]}, "run_times": ["r²SCAN and HSE06 on the channel's crystal in our DFT code (4 atoms): 11 s on 16 vCPUs (Intel Xeon).", "melt, quench and vibrations of the glass with PET-MAD, 6 runs (99 atoms): 633 to 1,628 s each on 4 vCPUs (AMD EPYC, Intel Xeon).", "r²SCAN relaxation of the glass in our DFT code, 6 runs (99 atoms): 252 to 571 s each on 16 vCPUs (Intel Xeon).", "levels of the glass in our DFT code, once with HSE06 and twice with dielectric-dependent PBE0, 6 runs (99 atoms): 800 to 1,305 s each on 16 vCPUs (Intel Xeon).", "melt and quench of the insulator on the channel with PET-MAD, 10 runs (285 atoms): 949 to 1,520 s each on 16 vCPUs (AMD EPYC).", "r²SCAN relaxation of the stack in our DFT code, 10 runs (375 atoms): 633 to 1,257 s each on 16 vCPUs (Intel Xeon)."]}